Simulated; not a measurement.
{"formula": "KLiReBr6", "space_group": "P-31c", "property": "electric field gradients and quadrupole couplings", "method": {"name": "r²SCAN+rVV10", "program": "dft", "known_error": "In our tests on 74 crystals, none a known magnet or with a U, 83 quadrupole couplings lay typically 10% from the measured ones, but small ones can be far off, and in four salts with nearly degenerate d orbitals Fe's Mössbauer splittings were mostly 1.6 to 3 times too large."}, "notes": ["The gradients are for atoms at rest. Vzz is the tensor's principal value of largest size. A coupling is the size of eQVzz/h, for the isotope's tabulated quadrupole moment Q (Stone, IAEA, INDC(NDS)-0833, 2021). The gradients are calculated with harder PAW data than usual, which can change the gradients at elements other than Re by about a tenth.", "Spin–orbit coupling is left out, which can move the gradients at and beside Re. In our tests it moved some heavy elements' by next to nothing, and Bi's in Bi₂Se₃ by over half.", "The gradients are those of the magnetic state, whose order, uneven filling of the orbitals or slight distortion can give a site a gradient or an asymmetry that the structure's symmetry forbids. Where it makes a site's atoms differ, the largest is given. An NQR line leaves out the hyperfine field of that order, which would split it.", "The remaining notes are on the crystal's structure and ground state.", "Without a U, the gap in r²SCAN+rVV10 of a compound with moments on an open d shell can be several times too narrow.", "With spin–orbit coupling a gap in r²SCAN+rVV10 is usually too narrow, so it needn't be nearer the real one than the gap without.", "The magnetic orders were compared without spin–orbit coupling, which is strong on Re, and can change which is lowest.", "r²SCAN+rVV10 can choose the wrong magnetic order, or give one to a crystal that really has none."], "caution": "The crystal's structure or ground state is in some doubt; see the notes after the results.", "values": {"sites": {"K": {"Vzz_1e21_V_per_m2": -0.89, "asymmetry": 0.0, "isotope": "39K", "quadrupole_coupling_size_MHz": 1.3, "highest_NQR_line_MHz": 0.649}, "Li": {"Vzz_1e21_V_per_m2": 0.012, "asymmetry": 0.04, "isotope": "7Li", "quadrupole_coupling_size_MHz": 0.012, "highest_NQR_line_MHz": 0.006}, "Re": {"Vzz_1e21_V_per_m2": -0.3, "asymmetry": 0.06, "Vzz_axis": "along c", "isotope": "187Re", "quadrupole_coupling_size_MHz": 13.9, "highest_NQR_line_MHz": 4.17}, "Br": {"Vzz_1e21_V_per_m2": 33.1, "asymmetry": 0.15, "isotope": "79Br", "quadrupole_coupling_size_MHz": 247, "highest_NQR_line_MHz": 124}}}, "structure": {"cell": {"a": 6.773, "c": 13.948}, "sites": [["K", "2b", 0, 0, 0], ["Li", "2c", "1/3", "2/3", 0.25], ["Re", "2d", "2/3", "1/3", 0.25], ["Br", "12i", 0.0195, 0.376, 0.6451]], "relaxed_in": "r²SCAN+rVV10", "starting_structure": "a calculated one from the Alexandria database"}, "ground_state": {"method": "r²SCAN+rVV10", "program": "dft", "energy_above_hull_meV_per_atom": 49, "magnetic_order": "antiferromagnetic"}, "notes_on_the_results": {"notes": ["By Löwdin's projections, Re's d orbitals hold 5.39 electrons, and dxy + dx²−y² − (dxz + dyz)/2 − dz² is +0.01, with z along the axis of Vzz. These counts move charge from anions to cations, so they compare only between sites with like neighbours, and to about 0.03 electron. A positive imbalance makes Vzz more positive, but uneven p orbitals, which aren't counted, often outweigh it.", "The remaining notes are on the crystal's structure and ground state.", "The ground state's band edges weren't searched for again with spin–orbit coupling, so its gap with that may be too wide."]}, "run_times": {"this_property": ["r²SCAN+rVV10 single point with electric field gradients (36 atoms, 54 k-points, spin-polarised, 800 eV cutoff): 3.3 min on 32 vCPUs (Intel Xeon).", "r²SCAN+rVV10 single point (36 atoms, 54 k-points, spin-polarised): 80 s on 16 vCPUs (Intel Xeon).", "Together these used 2.1 vCPU-hours."]}}